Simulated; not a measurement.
{"formula": "LiFeP", "space_group": "P4/nmm", "property": "Bader charges", "method": {"name": "r²SCAN, with Bader's analysis of the density", "program": "our DFT code", "known_error": "In our tests on over 100 crystals, our DFT code's and VASP's mean charges of an element differed by 0.01 e in the median, and by about 0.3 e at most, in perchlorates, where our DFT code's match a calculation with all the electrons."}, "notes": ["A Bader charge is not an oxidation state: in a salt it's usually smaller, and in an alloy it also counts how the atoms share the space.", "Our own script averages the atoms' charges, and gives any maximum of the density on a bond between two like atoms of a non-metal or metalloid to those atoms.", "Electrons between the atoms, as in an electride, count as an atom's unless the density has a maximum there.", "The remaining notes are on the crystal's structure and ground state.", "In square sheets of Fe in tetrahedra, r²SCAN gives moments that are too large, and often a gap. Real crystals with such sheets are mostly metals, with smaller moments or, as in FeSe and LiFeAs, no magnetic order.", "r²SCAN can give a metal moments that are too large, or that the real one lacks, and can choose the wrong order."], "caution": "The crystal's structure or ground state is in some doubt; see the notes after the results.", "values": {"mean_charges_e": {"Li": 0.88, "Fe": 0.41, "P": -1.29}, "mean_basin_volumes_Å3": {"Li": 3.6, "Fe": 11.7, "P": 26.6}}, "structure": {"origin_choice": 2, "cell": {"a": 3.733, "c": 6.026}, "sites": [["Li", "2c", 0.25, 0.25, 0.349], ["Fe", "2a", 0.75, 0.25, 0], ["P", "2c", 0.25, 0.25, 0.7783]], "relaxed_in": "r²SCAN", "starting_structure": "a calculated one from the Materials Project"}, "ground_state": {"method": "r²SCAN", "program": "our DFT code", "energy_above_hull_meV_per_atom": 0, "magnetic_order": "antiferromagnetic"}, "notes_on_the_results": {"notes": ["The remaining notes are on the crystal's structure and ground state.", "Learned potentials relaxed some other structures of this formula and put them higher, and DFT didn't calculate them, so one may still be lower.", "In its magnetic order, a distortion strains the crystal by up to 1.5%, which is averaged out in the structure that is given."]}, "run_times": {"this_property": ["Our DFT code, r²SCAN single point with Bader charges (12 atoms, 512 k-points, spin-polarised): 17 s on 16 vCPUs (AMD EPYC)."]}}